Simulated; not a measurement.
{"formula": "K3CeU2Te6", "space_group": "C2/m", "property": "relaxed structure and formation energy", "method": {"name": "r²SCAN+rVV10", "program": "dft", "known_error": "On compounds of Pa to Cm in our tests, with or without rVV10, it missed over 50 measured formation enthalpies by 0.07 to 0.08 eV per atom and 147 volumes by 2.2% on average. Its competing phases and elements may have used any of our builds. Put on one zero, their energies agreed within 0.13 meV per atom in nine of ten, but about one magnetic run in fifty ended in another state."}, "notes": ["A learned potential took the relaxation's first steps, and DFT finished it. No distortion of lower symmetry was looked for, except any that an order of spins or orbitals brings, so the crystal may be unstable against one.", "The values with spin–orbit coupling rest on a further run, with no atom moved and the spins started along c. All the others leave it out. With Pa to Cm we haven't tested the coupling's effect on the formation energy against measurement, and it can differ much between functionals and between programs.", "The hull is built from a list of measured and predicted phases of these elements, in the same method. Most of those were relaxed by a learned potential and then loosely by DFT, which in a few left the potential's cell as it was.", "In our tests the cohesive energies of Th to Cm missed by up to 1 eV per atom.", "A label such as K1 counts that element's sites, in the structure's order.", "The formation energy is relative to bcc K, fcc Ce, α-U and trigonal Te.", "Our list of phases has no other structure of this formula, so none was compared.", "r²SCAN leaves the 4f electron of trivalent Ce at the Fermi level, which can make an insulator a metal. A partly filled 4f shell has several states in r²SCAN, and a calculation can end in one that is up to 0.1 eV per atom above the lowest.", "A partly filled 5f shell has several states in r²SCAN, and a calculation can end in one that is up to 0.1 eV per atom above the lowest, with another gap and another ranking of the magnetic orders.", "The moments on uranium are the spins alone, without the orbital moment, which opposes the spin and is usually as large or larger. The real moments on uranium, and their order, may be quite different, or they may vanish.", "Uranium has no stable isotope, so this crystal is radioactive.", "Its gap is called direct or indirect in the zone of the magnetic cell, which is twice as large as the crystal's primitive cell and folds its bands.", "Beside the open 4f shell of trivalent Ce, Eu or Yb, the gap in r²SCAN+rVV10 usually opens at the 4f levels, and was 4 to 8 times too narrow in our tests on five oxides.", "With spin–orbit coupling a gap in r²SCAN+rVV10 is usually too narrow, so it needn't be nearer the real one than the gap without.", "r²SCAN+rVV10 can choose the wrong magnetic order, or give one to a crystal that really has none.", "The moment on Ce is the spin alone, without the orbital moment, which opposes the spin and is usually larger."], "caution": "Some of these results are doubtful; see the notes after them.", "values": {"formation_energy_eV_per_atom": -1.389, "energy_above_hull_meV_per_atom": 0, "cohesive_energy_eV_per_atom": 4.24, "band_gap_eV": 0.55, "gap_is_direct": true, "least_direct_gap_eV": 0.55, "density_g_per_cm3": 5.57, "volume_Å3_per_atom": 37.24, "magnetic_order": "antiferromagnetic", "kind_of_order_is_decided_in_this_method": true, "net_moment_μB_per_formula_unit": 0.0, "formation_energy_with_spin_orbit_eV_per_atom": -1.363, "band_gap_with_spin_orbit_eV": 0.39, "dimensions_of_bonding": 3, "is_polar": false, "nearest_neighbours_Å": {"U–Te": 3.18, "Ce–Te": 3.21, "K–Te": 3.49}, "neighbours": {"K1": "6 Te (2 at 3.49 and 4 at 3.51 Å) [KTe₆ octahedron, angles 82 to 98°]", "K2": "6 Te (2 at 3.50 and 4 at 3.51 Å) [KTe₆ octahedron, angles 82 to 98°]", "Ce": "6 Te at 3.21 Å [CeTe₆ octahedron]", "U": "6 Te (2 at 3.18 and 4 at 3.19 Å) [UTe₆ octahedron]", "Te1": "2 U at 3.19 Å, 1 Ce at 3.21 Å and 3 K (1 at 3.49 and 2 at 3.51 Å)", "Te2": "2 U at 3.18 and 3.19 Å, 1 Ce at 3.21 Å and 3 K (1 at 3.50 and 2 at 3.51 Å)"}, "lowest_mixture_of_other_formulas": [{"formula": "KUTe2", "space_group": "R-3m", "share_of_atoms": 0.667, "formation_energy_eV_per_atom": -1.249, "structure_is_from": "Alexandria"}, {"formula": "KCeTe2", "space_group": "R-3m", "share_of_atoms": 0.333, "formation_energy_eV_per_atom": -1.666, "structure_is_by_analogy": true}], "energy_above_that_mixture_meV_per_atom": -1}, "structure": {"cell": {"a": 7.985, "b": 13.831, "c": 8.519, "beta": 108.21}, "sites": [["K", "2a", 0, 0, 0], ["K", "4g", 0, 0.3343, 0], ["Ce", "2d", 0, 0.5, 0.5], ["U", "4h", 0, 0.167, 0.5], ["Te", "4i", 0.2369, 0, 0.7177], ["Te", "8j", 0.2406, 0.3323, 0.7183]], "relaxed_in": "r²SCAN+rVV10", "before_relaxation": {"source": "a calculated one from the Alexandria database", "space_group": "C2/m", "cell": {"a": 7.884, "b": 13.657, "c": 8.703, "beta": 107.58}, "sites": [["K", "2a", 0, 0, 0], ["K", "4g", 0, 0.3349, 0], ["Ce", "2d", 0, 0.5, 0.5], ["U", "4h", 0, 0.1669, 0.5], ["Te", "4i", 0.2314, 0, 0.7124], ["Te", "8j", 0.2407, 0.3304, 0.7129]]}}, "notes_on_the_results": {"notes": ["Through its 6 Te, Ce shares edges with 6 U. Through its 6 Te, U shares edges with 3 Ce and 3 U. That count leaves out K.", "Spin–orbit coupling changes the gap by at most a third, and on average narrows the direct gaps by under a third of the least one, so the bands are taken not to be inverted by it. Its band edges weren't searched for again with spin–orbit coupling, so its gap with that may be too wide."]}, "run_times": {"relaxation_and_ground_state": ["The learned potential PET-OMat, first guess at the structure, which DFT may not use (12 atoms): 11 s on 4 vCPUs (AMD EPYC).", "r²SCAN+rVV10 single point, 5 runs (12 atoms, spin-polarised): from 2.9 min to 8.3 min (both of those: 30 k-points, light settings) on 4 vCPUs (Intel Xeon), summing to 29 min.", "r²SCAN+rVV10 single point, 12 runs (spin-polarised): from 59 s (12 atoms, 40 k-points, light settings) to 33 min (24 atoms, 48 k-points) on 16 vCPUs (Intel Xeon), summing to 1.8 h.", "r²SCAN+rVV10 single point (24 atoms, 48 k-points, spin-polarised): 33 min on 32 vCPUs (Intel Xeon).", "r²SCAN+rVV10 relaxation, 2 runs (12 atoms, 100 k-points, spin-polarised): 3.9 min (4 steps) and 14 min (9 steps) on 16 vCPUs.", "r²SCAN+rVV10 relaxation, 6 runs (24 atoms, spin-polarised): from 24 min (48 k-points, 4 steps) to 50 min (64 k-points, 2 steps) on 32 vCPUs (Intel Xeon), summing to 3.6 h.", "r²SCAN+rVV10 single point (12 atoms, 30 k-points, light settings): 17 s on 4 vCPUs (Intel Xeon).", "r²SCAN+rVV10 single point, 2 runs (24 atoms, 18 k-points, spin-polarised, light settings): 29 to 30 s each on 16 vCPUs.", "r²SCAN+rVV10 relaxation, with its SCF unconverged, 4 runs (24 atoms, spin-polarised): from 4.9 min (64 k-points) to 17 min (24 k-points, 4 steps) on 16 vCPUs, summing to 42 min.", "r²SCAN+rVV10 single point with band energies, 3 runs (24 atoms, spin-polarised): from 50 s (18 k-points, bands at 12 k-points) to 7.3 min (64 k-points, bands at 116 k-points) on 16 vCPUs (Intel Xeon), summing to 10 min.", "r²SCAN+rVV10+SOC single point with band energies (24 atoms, 18 k-points, bands at 12 k-points): 6.2 min on 16 vCPUs (Intel Xeon).", "Together these used 185 vCPU-hours."]}}